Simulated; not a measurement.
{"formula": "K2CeCl8", "space_group": "C2/m", "property": "Bader charges", "method": {"name": "r²SCAN+rVV10, with Bader's analysis of the density", "program": "our DFT code", "known_error": "In our tests on over 100 crystals, our DFT code's and VASP's mean charges of an element differed by 0.01 e in the median, and by about 0.3 e at most, in perchlorates, where our DFT code's match a calculation with all the electrons."}, "notes": ["Sites are numbered by element in the order of the structure's list, and are given only where an element's atoms differ by 0.05 e or more.", "A Bader charge is not an oxidation state: in a salt it's usually smaller, and in an alloy it also counts how the atoms share the space.", "Our own script averages the atoms' charges, and gives any maximum of the density on a bond between two like atoms of a non-metal or metalloid to those atoms.", "The remaining notes are on the crystal's structure and ground state.", "The gap of a halide in r²SCAN+rVV10 is typically 25 to 35% too narrow, by our tests."], "structure": {"cell": {"a": 11.24, "b": 9.077, "c": 7.869, "beta": 115.58}, "sites": [["K", "4i", 0.2648, 0, 0.6207], ["Ce", "2a", 0, 0, 0], ["Cl", "4i", 0.2286, 0, 0.9836], ["Cl", "4i", 0.4248, 0, 0.3658], ["Cl", "8j", 0.0889, 0.197, 0.2714]], "relaxed_in": "r²SCAN+rVV10", "starting_structure": "a calculated one from the Alexandria database"}, "values": {"mean_charges_e": {"K": 0.88, "Ce": 2.22, "Cl": -0.5}, "charges_of_unlike_sites_e": {"Cl1": -0.6, "Cl2": -0.07, "Cl3": -0.66}, "mean_basin_volumes_Å3": {"K": 21.3, "Ce": 17.6, "Cl": 33.8}}, "ground_state": {"method": "r²SCAN+rVV10", "program": "our DFT code", "energy_above_hull_meV_per_atom": 39, "magnetic_order": "none"}, "notes_on_the_results": {"notes": ["The basins leave out 9% of the cell, where the density is under 0.001 electrons per bohr³."]}, "run_times": {"this_property": ["Our DFT code, r²SCAN+rVV10 single point with Bader charges (11 atoms, 100 k-points): 19 s on 16 vCPUs (Intel Xeon)."]}}